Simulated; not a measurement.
{"formula": "Hg3ZrSe2Cl6", "space_group": "P2_1/c", "property": "band gap under pressure", "method": {"name": "r²SCAN+rVV10, from cells of slightly less and more volume with the shape and atoms relaxed, at 0 K", "program": "dft", "known_error": "In our tests of r²SCAN on nine mostly stiff crystals without moments, the gap's dE/d ln V was on average 1.0 eV from the measured one and its dE/dP 7 meV per GPa, though a soft crystal's error per GPa can be many times that."}, "notes": ["Its molecules, chains or layers are only weakly bound to one another, so the modulus, and any slope per GPa, is rough.", "The slopes leave out spin–orbit coupling, which can change them.", "The remaining notes are on the crystal's structure and ground state.", "The gap of a halide in r²SCAN+rVV10 is typically 25 to 35% too narrow, by our tests."], "caution": "Some of these results are doubtful; see the notes after them.", "structure": {"cell": {"a": 6.549, "b": 7.509, "c": 13.154, "beta": 92.37}, "sites": [["Hg", "2a", 0, 0, 0], ["Hg", "4e", 0.0039, 0.1984, 0.264], ["Zr", "2d", 0.5, 0, 0.5], ["Se", "4e", 0.1885, 0.5394, 0.6699], ["Cl", "4e", 0.1784, 0.6468, 0.9411], ["Cl", "4e", 0.3508, 0.0564, 0.6666], ["Cl", "4e", 0.3637, 0.2148, 0.9319]], "relaxed_in": "r²SCAN+rVV10", "starting_structure": "a measured one from the Crystallography Open Database"}, "values": {"gap_slope_with_pressure_meV_per_GPa": -52.0, "gap_slope_with_log_volume_eV": 1.24, "least_direct_gap_slope_with_log_volume_eV": null, "hydrostatic_bulk_modulus_GPa": 23.8}, "ground_state": {"method": "r²SCAN+rVV10", "program": "dft", "energy_above_hull_meV_per_atom": 0, "band_gap_eV": 3.07, "band_gap_with_spin_orbit_eV": 3.05, "magnetic_order": "none"}, "notes_on_the_results": {"notes": ["With 2% less and more volume (steps of 0.02 in ln V), and the shape and atoms relaxed, the pressure changes by +0.51 and −0.44 GPa, which is a bulk modulus of 23.8 GPa. Each 1% of volume changes a by 0.35%, b by 0.47% and c by 0.17%, and the angles too.", "The r²SCAN+rVV10 gap changes by −27 meV when squeezed and by +22 meV when stretched, so dE/d ln V is 1.24 eV and dE/dP is −52.0 meV per GPa.", "The least direct gap changes by −27 meV when squeezed and by −14 meV when stretched. Those make no single slope. The squeezed side alone gives a dE/d ln V of 1.35 eV and the stretched side −0.70, and neither counts as a result."]}, "run_times": {"this_property": ["r²SCAN+rVV10 relaxation in a fixed cell, 9 runs (24 atoms, 64 k-points): from 21 s (1 step) to 56 s (5 steps) on 16 vCPUs, summing to 5.9 min.", "r²SCAN+rVV10 single point with band energies, 3 runs (24 atoms, 18 k-points, bands at 39 k-points): 15 to 22 s each on 16 vCPUs (AMD EPYC), summing to 58 s.", "Together these used 1.8 vCPU-hours."]}}